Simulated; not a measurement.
{"formula": "FeCl2", "space_group": "C2/m", "property": "magnetic ordering temperature, exchange couplings and magnons", "method": {"name": "r²SCAN+U+rVV10 (U = 2.5 eV on Fe) fit to collinear orders' energies, with a classical Monte Carlo", "program": "The DFT code and UppASD 6.0.2", "known_error": "On oxides and fluorides with a U it was mostly too low, and came within a quarter of the measured ordering temperature for 7 of 9 in our first test but only 1 of 11 in a second, where it gave 0.1 to 2 times the measured one, and it was far too high for a ferromagnetic iodide."}, "notes": ["These values belong to the calculated collinear order, which may well not be the real one, and another order would have others.", "The couplings are from the energies of collinear orders, with the relaxed crystal held. 23 runs were made, in cells of up to 24 atoms. The k-meshes have 20 to 80 points.", "The model leaves out anisotropy, which can hold a collinear order against a small gain.", "The Curie–Weiss temperature is much rougher than an ordering temperature, and can have the wrong sign where couplings compete.", "A coupling's neighbours are the number of such pairs that an atom of its first site has, on average.", "With the same couplings, quantum spins S would have mean-field and Curie–Weiss temperatures (S + 1)/S times as large as these classical ones.", "With a U the couplings and magnons may still be too strong. Classical spins order too low, which can hide that in the temperature.", "The remaining notes are on the crystal's structure and ground state.", "In our tests on five chlorides and bromides, the gap in r²SCAN with a U was up to 1.5 eV too narrow.", "r²SCAN+U+rVV10 can choose the wrong magnetic order, or give one to a crystal that really has none.", "With a U, an order of the d orbitals can distort a crystal far more than it really does."], "caution": "Some of these results are doubtful; see the notes after them.", "values": {"neel_temperature_K": null, "mean_field_temperature_K": null, "curie_weiss_temperature_K": 14, "model_keeps_the_order": false, "magnon_bandwidth_meV": null, "mean_spins_with_what_they_induce_μB": {"Fe": 4.0}, "chief_couplings": [{"pair": "Fe–Fe", "distance_Å": 3.61, "neighbours": 4, "spins": "parallel", "J_meV": 1.49}, {"pair": "Fe–Fe", "distance_Å": 7.09, "neighbours": 2, "spins": "parallel", "J_meV": -0.38}, {"pair": "Fe–Fe", "distance_Å": 7.15, "neighbours": 2, "spins": "opposed", "J_meV": -0.15}, {"pair": "Fe–Fe", "distance_Å": 7.15, "neighbours": 4, "spins": "opposed", "J_meV": -0.09}, {"pair": "Fe–Fe", "distance_Å": 7.21, "neighbours": 4, "spins": "parallel", "J_meV": -0.22}]}, "measured": ["The measured magnetic order is antiferromagnetic, with ferromagnetic layers stacked antiparallel along c, at low temperature, for the crystal whose published structure has space group R-3m (quoted by Pleimling and Selke, arXiv:cond-mat/9704065, 1997).", "The measured Néel temperature is 24 K, for the crystal whose published structure has space group R-3m (quoted by McGuire, arXiv:1704.08225, 2017).", "A real order can be non-collinear, or repeat over a longer distance than any of the few arrangements that are calculated.", "Measured on FeCl2 (R-3m): Curie-Weiss temperature 20 K (magnetic susceptibility).", "Measured on FeCl2 (R-3m): Curie-Weiss temperature 20.4 K (magnetic susceptibility)."], "structure": {"cell": {"a": 6.283, "b": 3.543, "c": 6.211, "beta": 110.33}, "sites": [["Fe", "2a", 0, 0, 0], ["Cl", "4i", 0.2529, 0, 0.7629]], "relaxed_in": "r²SCAN+U+rVV10 (U = 2.5 eV on Fe)", "starting_structure": "a calculated one from the Materials Project"}, "ground_state": {"method": "r²SCAN+U+rVV10", "program": "dft", "energy_above_hull_meV_per_atom": 0, "magnetic_order": "antiferromagnetic"}, "notes_on_the_results": {"notes": ["They are fitted to E = −Σ J e·e over pairs of unit vectors, so a positive J favours parallel spins. There are 10 couplings, out to 7.2 Å, which take in those of longer bonds. Of the couplings, 5 are too small to tell from none, and taken as none. The fit misses the energies by 0.08 meV per spin, where those energies span 6.7 meV per spin. So large a misfit could hide weak couplings that matter, so the results are rough.", "All of one atom's couplings add up to: Fe +4.96 meV. In such a sum each counts as positive where it favours this order. In the model, parallel spins lie 0.64 meV per spin above this order, with the structure held.", "Cooled in UppASD, the model ends in a spiral or canted state, 0.31 meV per spin below this order. That gain is 11.2% of the cooled state's energy. In that state the Fe–Fe pairs at 3.61 Å that are parallel in this order have a mean cosine of +0.84, and the Fe–Fe pairs at 7.09 Å that are parallel in this order have a mean cosine of −0.65.", "In a classical Monte Carlo (UppASD) the cooled state orders at 11 K, against 21 K in mean field. Since that state isn't the collinear order that was calculated, neither of its temperatures is given as a value.", "The remaining notes are on the crystal's structure and ground state.", "The crystal's relaxation began in space group R-3m with 3 atoms in the primitive cell, and didn't keep that symmetry.", "Learned potentials relaxed some other structures of this formula and put them higher, and DFT didn't calculate them, so one may still be lower."]}, "run_times": {"this_property": ["r²SCAN+U+rVV10 single point, 5 runs (spin-polarised): from 8 s (6 atoms, 80 k-points) to 15 s (12 atoms, 40 k-points) on 4 vCPUs (AMD EPYC), summing to 57 s.", "r²SCAN+U+rVV10 single point, 18 runs (spin-polarised): from 7 s (12 atoms, 40 k-points) to 25 s (24 atoms, 24 k-points) on 16 vCPUs (AMD EPYC), summing to 4.4 min.", "UppASD, classical Heisenberg Monte Carlo temperature scan with the model's ground state (2 spins and 16 couplings per cell, supercells of some thousands of spins): 1.9 min on 16 vCPUs (AMD EPYC).", "Together these used 1.7 vCPU-hours."]}}